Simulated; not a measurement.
{"series": "A free film of a compound in the phase wurtzite (P6₃mc) with (11-20) faces, 11 layers of cations thick, at its crystal's own lattice, bare", "what_changes": "the compound", "about": "These values are gathered from the members' own records, and the series may have further members that aren't given here. A pair of members is compared in the methods that have both. The methods disagree on it if two put it in opposite orders, each by more than any stated margin, and it's otherwise too close to tell if one is within that margin. Signs are counted likewise. A percentage is null where the mean size is within the margin. Agreement between methods doesn't show that they're right.", "quantities": [{"quantity": "the mean surface energy of its two faces, in J/m²", "methods_and_checks": ["Single points, in VASP unless another code is named, on r²SCAN+rVV10 structures that the learned potential PET-MAD searched, at 0 K with static nuclei. One-shot HSE06 is HSE06's energy and levels on r²SCAN+rVV10's orbitals, without self-consistency. r²SCAN+rVV10's bare surface energies, as means over Wulff shapes, against 17 measured on oxides, nearly all by calorimetry on powders: 28% off on average (our mark is 25%), and 7 are too large in size; the changes between them are 79% off (mark 50%), and 37 of 49 go the right way. This missed our marks. The measurements disagree too: monoclinic ZrO2 has 3.45 J/m² by its heat of solution (Radha et al., 2009), and 1.93 by that of adsorbing water (Drazin and Castro, 2015). r²SCAN+rVV10's shifts of the outer atoms, against 18 from diffraction on TiO2, Al2O3, MgO and ZnO: 64% off on average (our mark is 40%), and 12 are too large in size; 16 of 18 have the right sign. This missed our marks. A search with twice the effort, from another seed, found a lower form, by over 0.02 J/m², in 0 of 40 bare films that keep their phase. The largest gain was 0.00 J/m², or 0% of their mean surface energy. The records give the forms so found, but a film with no such start may have missed as much."], "members": [{"member": "GaN", "r²SCAN+rVV10": 2.192, "r²SCAN": 1.963, "PBEsol": 1.864, "LDA": 2.04, "one-shot HSE06": 1.875}, {"member": "ZnO", "r²SCAN+rVV10": 1.35, "r²SCAN": 1.165, "PBEsol": 1.046, "LDA": 1.219, "one-shot HSE06": 1.04}], "agreement": {"margin": 0.02, "all methods": {"on_each_member's_sign": {"agree": 2, "disagree": 0}, "on_each_pair's_order": {"agree": 1, "disagree": 0}}, "r²SCAN against r²SCAN+rVV10": {"on_each_member's_sign": {"agree": 2, "disagree": 0}, "on_each_pair's_order": {"agree": 1, "disagree": 0}, "mean_difference": -0.207, "mean_absolute_difference_as_percent_of_the_mean_size": 11.7, "mean_absolute_difference_in_changes_between_members_as_percent_of_their_mean_size": 5.2}, "PBEsol against r²SCAN+rVV10": {"on_each_member's_sign": {"agree": 2, "disagree": 0}, "on_each_pair's_order": {"agree": 1, "disagree": 0}, "mean_difference": -0.316, "mean_absolute_difference_as_percent_of_the_mean_size": 17.8, "mean_absolute_difference_in_changes_between_members_as_percent_of_their_mean_size": 2.9}, "LDA against r²SCAN+rVV10": {"on_each_member's_sign": {"agree": 2, "disagree": 0}, "on_each_pair's_order": {"agree": 1, "disagree": 0}, "mean_difference": -0.142, "mean_absolute_difference_as_percent_of_the_mean_size": 8.0, "mean_absolute_difference_in_changes_between_members_as_percent_of_their_mean_size": 2.5}, "one-shot HSE06 against r²SCAN+rVV10": {"on_each_member's_sign": {"agree": 2, "disagree": 0}, "on_each_pair's_order": {"agree": 1, "disagree": 0}, "mean_difference": -0.314, "mean_absolute_difference_as_percent_of_the_mean_size": 17.7, "mean_absolute_difference_in_changes_between_members_as_percent_of_their_mean_size": 0.8}}}, {"quantity": "the film's energy over the compound's usual crystal, in meV per cation", "methods_and_checks": ["Single points, in VASP unless another code is named, on r²SCAN+rVV10 structures that the learned potential PET-MAD searched, at 0 K with static nuclei. One-shot HSE06 is HSE06's energy and levels on r²SCAN+rVV10's orbitals, without self-consistency. r²SCAN+rVV10's bare surface energies, as means over Wulff shapes, against 17 measured on oxides, nearly all by calorimetry on powders: 28% off on average (our mark is 25%), and 7 are too large in size; the changes between them are 79% off (mark 50%), and 37 of 49 go the right way. This missed our marks. The measurements disagree too: monoclinic ZrO2 has 3.45 J/m² by its heat of solution (Radha et al., 2009), and 1.93 by that of adsorbing water (Drazin and Castro, 2015). r²SCAN+rVV10's shifts of the outer atoms, against 18 from diffraction on TiO2, Al2O3, MgO and ZnO: 64% off on average (our mark is 40%), and 12 are too large in size; 16 of 18 have the right sign. This missed our marks. A search with twice the effort, from another seed, found a lower form, by over 0.02 J/m², in 0 of 40 bare films that keep their phase. The largest gain was 0.00 J/m², or 0% of their mean surface energy. The records give the forms so found, but a film with no such start may have missed as much."], "members": [{"member": "GaN", "r²SCAN+rVV10": 355.9, "r²SCAN": 318.8, "PBEsol": 302.7, "LDA": 331.2, "one-shot HSE06": 304.4}, {"member": "ZnO", "r²SCAN+rVV10": 222.9, "r²SCAN": 192.4, "PBEsol": 172.8, "LDA": 201.2, "one-shot HSE06": 171.7}], "agreement": {"margin": 3.0, "all methods": {"on_each_member's_sign": {"agree": 2, "disagree": 0}, "on_each_pair's_order": {"agree": 1, "disagree": 0}}, "r²SCAN against r²SCAN+rVV10": {"on_each_member's_sign": {"agree": 2, "disagree": 0}, "on_each_pair's_order": {"agree": 1, "disagree": 0}, "mean_difference": -33.8, "mean_absolute_difference_as_percent_of_the_mean_size": 11.7, "mean_absolute_difference_in_changes_between_members_as_percent_of_their_mean_size": 5.0}, "PBEsol against r²SCAN+rVV10": {"on_each_member's_sign": {"agree": 2, "disagree": 0}, "on_each_pair's_order": {"agree": 1, "disagree": 0}, "mean_difference": -51.6, "mean_absolute_difference_as_percent_of_the_mean_size": 17.8, "mean_absolute_difference_in_changes_between_members_as_percent_of_their_mean_size": 2.3}, "LDA against r²SCAN+rVV10": {"on_each_member's_sign": {"agree": 2, "disagree": 0}, "on_each_pair's_order": {"agree": 1, "disagree": 0}, "mean_difference": -23.2, "mean_absolute_difference_as_percent_of_the_mean_size": 8.0, "mean_absolute_difference_in_changes_between_members_as_percent_of_their_mean_size": 2.3}, "one-shot HSE06 against r²SCAN+rVV10": {"on_each_member's_sign": {"agree": 2, "disagree": 0}, "on_each_pair's_order": {"agree": 1, "disagree": 0}, "mean_difference": -51.4, "mean_absolute_difference_as_percent_of_the_mean_size": 17.7, "mean_absolute_difference_in_changes_between_members_as_percent_of_their_mean_size": 0.2}}}, {"quantity": "the film's gap, in eV", "methods_and_checks": ["Single points, in VASP unless another code is named, on r²SCAN+rVV10 structures that the learned potential PET-MAD searched, at 0 K with static nuclei. One-shot HSE06 is HSE06's energy and levels on r²SCAN+rVV10's orbitals, without self-consistency. The crystals' ionisation energies in HSE06, one-shot or self-consistent, against 9 from photoemission on oxides and GaN: 7% off on average (our mark is 10%), and 3 are too large in size; the changes between them are 71% off (mark 50%), and 24 of 27 go the right way. This missed our marks. A search with twice the effort, from another seed, found a lower form, by over 0.02 J/m², in 0 of 40 bare films that keep their phase. The largest gain was 0.00 J/m², or 0% of their mean surface energy. The records give the forms so found, but a film with no such start may have missed as much. One-shot gaps are wider than self-consistent ones by 10% in TiO2, 32% in CeO2, and within 5% of them in our other compounds that had both."], "members": [{"member": "GaN", "r²SCAN+rVV10": 2.18, "one-shot HSE06": 3.06}, {"member": "ZnO", "r²SCAN+rVV10": 1.41, "one-shot HSE06": 2.75}], "agreement": {"margin": 0.05, "one-shot HSE06 against r²SCAN+rVV10": {"on_each_member's_sign": {"agree": 2, "disagree": 0}, "on_each_pair's_order": {"agree": 1, "disagree": 0}, "mean_difference": 1.11, "mean_absolute_difference_as_percent_of_the_mean_size": 61.8, "mean_absolute_difference_in_changes_between_members_as_percent_of_their_mean_size": 59.7}}}, {"quantity": "the crystal's ionisation energy through the film's faces, as their mean, in eV", "methods_and_checks": ["Single points, in VASP unless another code is named, on r²SCAN+rVV10 structures that the learned potential PET-MAD searched, at 0 K with static nuclei. One-shot HSE06 is HSE06's energy and levels on r²SCAN+rVV10's orbitals, without self-consistency. The crystals' ionisation energies in HSE06, one-shot or self-consistent, against 9 from photoemission on oxides and GaN: 7% off on average (our mark is 10%), and 3 are too large in size; the changes between them are 71% off (mark 50%), and 24 of 27 go the right way. This missed our marks. A search with twice the effort, from another seed, found a lower form, by over 0.02 J/m², in 0 of 40 bare films that keep their phase. The largest gain was 0.00 J/m², or 0% of their mean surface energy. The records give the forms so found, but a film with no such start may have missed as much. One-shot gaps are wider than self-consistent ones by 10% in TiO2, 32% in CeO2, and within 5% of them in our other compounds that had both."], "members": [{"member": "GaN", "r²SCAN+rVV10": 6.09, "one-shot HSE06": 6.64}, {"member": "ZnO", "r²SCAN+rVV10": 6.26, "one-shot HSE06": 7.32}], "agreement": {"margin": 0.05, "one-shot HSE06 against r²SCAN+rVV10": {"on_each_member's_sign": {"agree": 2, "disagree": 0}, "on_each_pair's_order": {"agree": 1, "disagree": 0}, "mean_difference": 0.805, "mean_absolute_difference_as_percent_of_the_mean_size": 13.0, "mean_absolute_difference_in_changes_between_members_as_percent_of_their_mean_size": 300.0}}}, {"quantity": "the mean surface stress, in N/m", "methods_and_checks": ["Single points, in VASP unless another code is named, on r²SCAN+rVV10 structures that the learned potential PET-MAD searched, at 0 K with static nuclei. One-shot HSE06 is HSE06's energy and levels on r²SCAN+rVV10's orbitals, without self-consistency. It hasn't been checked against measurements. A search with twice the effort, from another seed, found a lower form, by over 0.02 J/m², in 0 of 40 bare films that keep their phase. The largest gain was 0.00 J/m², or 0% of their mean surface energy. The records give the forms so found, but a film with no such start may have missed as much."], "members": [{"member": "GaN", "r²SCAN+rVV10": -0.79}, {"member": "ZnO", "r²SCAN+rVV10": -0.33}]}, {"quantity": "the polar shift in the film's middle, as a percentage of the crystal's", "methods_and_checks": ["Single points, in VASP unless another code is named, on r²SCAN+rVV10 structures that the learned potential PET-MAD searched, at 0 K with static nuclei. One-shot HSE06 is HSE06's energy and levels on r²SCAN+rVV10's orbitals, without self-consistency. It hasn't been checked against measurements. A search with twice the effort, from another seed, found a lower form, by over 0.02 J/m², in 0 of 40 bare films that keep their phase. The largest gain was 0.00 J/m², or 0% of their mean surface energy. The records give the forms so found, but a film with no such start may have missed as much."], "members": [{"member": "GaN", "r²SCAN+rVV10": 100.0}, {"member": "ZnO", "r²SCAN+rVV10": 100.0}]}]}